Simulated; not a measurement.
{"formula": "CaPt2Au4", "space_group": "I4/mmm", "property": "electric field gradients and quadrupole couplings", "method": {"name": "r²SCAN", "program": "dft", "known_error": "These runs use's own PAW data, which differ from the ground state's."}, "notes": ["The gradients are for atoms at rest. Vzz is the tensor's principal value of largest size. A coupling is the size of eQVzz/h, for the isotope's tabulated quadrupole moment Q (Stone, IAEA, INDC(NDS)-0833, 2021).", "Spin–orbit coupling is left out, which can move the gradients at and beside Pt and Au. In our tests it moved some heavy elements' by next to nothing, and Bi's in Bi₂Se₃ by over half.", "We haven't compared a gradient at Pt with measurement, so the known error doesn't cover it."], "caution": "Some of these results are doubtful; see the notes after them.", "structure": {"cell": {"a": 6.896, "c": 5.461}, "sites": [["Ca", "2a", 0, 0, 0], ["Pt", "4d", 0, 0.5, 0.25], ["Au", "8h", 0.2978, 0.2978, 0]], "relaxed_in": "r²SCAN", "starting_structure": "a calculated one from the Alexandria database"}, "values": {"sites": {"Ca": {"Vzz_1e21_V_per_m2": 1.62, "asymmetry": 0.0, "isotope": "43Ca", "quadrupole_coupling_size_MHz": 1.6, "highest_NQR_line_MHz": 0.342}, "Pt": {"Vzz_1e21_V_per_m2": -12.1, "asymmetry": 0.0}, "Au": {"Vzz_1e21_V_per_m2": 24.8, "asymmetry": 0.73, "Vzz_axis": "at right angles to c (towards a neighbouring Ca)", "isotope": "197Au", "quadrupole_coupling_size_MHz": 328, "highest_NQR_line_MHz": 178}}}, "ground_state": {"method": "r²SCAN", "program": "dft", "energy_above_hull_meV_per_atom": 39, "magnetic_order": "none"}, "notes_on_the_results": {"notes": ["By Löwdin's projections in the DFT code, Au's d orbitals hold 9.71 electrons, and dxy + dx²−y² − (dxz + dyz)/2 − dz² is −0.02, with z along the axis of Vzz. These counts move charge from anions to cations, so they compare only between sites with like neighbours, and to about 0.03 electron. A positive imbalance makes Vzz more positive, but uneven p orbitals, which aren't counted, often outweigh it.", "The gradient at Pt is what is left of large parts that cancel.", "The gradient at Au is less sure than the known error says. Those of linear gold(I) were 11 to 38% too small, and those of square-planar gold(III) up to 1.9 mm/s off, most of all where the measured one is near zero.", "At Ca and Pt, a coarser mesh of k-points may change the gradient by up to a quarter, or by 0.04 × 10²¹ V/m² where it is small."]}, "run_times": {"this_property": ["r²SCAN single point with electric field gradients (7 atoms, 2,880 k-points): 37 s on 4 vCPUs (Intel Xeon).", "r²SCAN single point with electric field gradients on a coarser k-mesh as a check (7 atoms, 1,536 k-points): 30 s on 4 vCPUs (Intel Xeon).", "r²SCAN single point (7 atoms, 9×9×9 k-mesh): 19 s on 4 vCPUs (AMD EPYC).", "Together these used 5.7 vCPU-minutes."]}}